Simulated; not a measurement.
{"guest": "O", "face": "Ir(111)", "about": "O on the face and between the atoms under it. That bears on whether it gathers at the face of a growing film of Ir, or is buried in it. The face was cut from the crystal with a = 3.86 Å.", "coverage": "6 O atoms in the cell, or 10.3 on each nm². One goes under the face while the others stay on their sites.", "method": "Plane-wave PAW DFT in VASP 6.6.1, with its usual datasets at 450 eV. rev-vdW-DF2 made the structures, from the proposals of the learned potential PET-MAD. RPBE, BEEF-vdW and r²SCAN+rVV10 are single points on those, with all lengths scaled to each one's own lattice. The face is an ideal one, in a small cell with no other defect, and energies are electronic unless they say otherwise. The slab is Ir54, 11.1 Å thick with its lowest 18 atoms held, in a cell of 0.58 nm² by 24.6 Å. Its k-mesh is 3×3 for structures and 4×4 shifted for energies, which are extrapolated from a Gaussian smearing of 0.2 eV, and have a dipole correction. The slab's runs have no spin, and each state was tested for a magnet from one start in rev-vdW-DF2. Against rev-vdW-DF2's, lengths are +0.7% in RPBE, +0.6% in BEEF-vdW, -0.4% in r²SCAN+rVV10. A depth is measured from the surface that a ball of radius 4 Å traces as it rolls over the film's nuclei. An atom is on the face where that is negative, shallow down to 2.15 Å, and deep from there to 4.3 Å.", "search": "PET-MAD relaxed 64 layers on the lone atom's sites, and DFT 3 of them. The layer is the lowest whose atoms all stay apart and on the face. The atom that goes under is PET-MAD's most weakly bound, among those whose removal moves no other by over 0.9 Å, if there are any. PET-MAD relaxed 272 starts of that atom, on the face and under it, and found 38 minima that leave the other atoms on their sites. DFT relaxed the lowest few of each zone. A zone's state is the lowest that ended there. Any structure in which whole planes of the film had slid was set aside, even if lower, since these values are for the unfaulted film. PET-MAD then tried 96 bands between near minima, and 48 pushes of the atom. A top is the highest saddle that DFT converged on the lowest route that was found between two states, and was followed down on both sides. A route may begin at any site on the face whose depth is less than −0.8 Å, since moves along the face are taken to be easier. A lower state or route may exist, and a hop this near the face needn't have the bulk's barrier. Last, as a test, each buried state with a film atom over 0.6 Å off its clean site was shaken at random, by about 0.08 Å an atom, and relaxed again. One such shake can miss an unstable state.", "known_errors": ["Our check against measurements, mostly quoted ones, had only lone atoms in pure metals, with no halogen and only two on a lattice site. It added the interstitials' zero-point energies. For the deepest H's energy against the enthalpy of solution in the bulk, in 14 cases (H), rev-vdW-DF2 was off by a mean 0.11 eV (24% of their mean size), and by 21% in the changes between them, which met our mark. The first figure is 42% in RPBE, 52% in BEEF-vdW and 23% in r²SCAN+rVV10. For the face's state against the deepest, beside the enthalpy of segregation, in 15 cases (C, S, Si and H), rev-vdW-DF2 was off by a mean 0.29 eV (23% of their mean size), and by 56% in the changes between them, which missed our mark. The first figure is 25% in RPBE, 25% in BEEF-vdW and 30% in r²SCAN+rVV10. Those on a lattice site were off by 0.70 eV (50%) and 0.75 eV (79%), against measurements that we had marked beforehand as weak.", "For the barriers against measured ones, most of which are of diffusion in the bulk and were set beside the inner hop's, in 15 cases (C, H, N and O), rev-vdW-DF2 was off by a mean 0.24 eV (18% of their mean size), and by 34% in the changes between them, which missed our mark. The first figure is 17% in RPBE, 19% in BEEF-vdW and 19% in r²SCAN+rVV10.", "In random samples, the differences between a case's states and tops moved by a mean 0.01 eV (1% of their mean size) and at most 0.10 eV, in 174 cases, with two more k-points each way in rev-vdW-DF2. Lone atoms' formation energies then moved by a mean 0.01 eV (1% of their mean size) and at most 0.14 eV, in 171 cases. The Bader charges' grid wasn't tested.", "Our DFT code, a second code with its own datasets, differed on the energies between states and tops by a mean 0.02 eV (1% of their mean size) and at most 0.14 eV, in 122 cases, and in r²SCAN+rVV10 by a mean 0.02 eV (1% of their mean size) and at most 0.15 eV, in 122 cases. It didn't repeat the formation energies.", "On lattice sites, a larger slab moved those differences in rev-vdW-DF2 by a mean 0.11 eV (13% of their mean size) and at most 0.53 eV, in 18 cases, and the formation energies by a mean 0.09 eV (5% of their mean size) and at most 0.59 eV, in 20 cases.", "Between the atoms, a larger slab moved those differences in rev-vdW-DF2 by a mean 0.08 eV (4% of their mean size) and at most 0.37 eV, in 9 cases, and the formation energies by a mean 0.05 eV (4% of their mean size) and at most 0.20 eV, in 9 cases.", "With three times the starts, on the same potential, 1 of 119 states and 1 of 15 tops were new or over 0.05 eV lower."], "states": {"on the face": {"mean_formation_energy_eV": {"from": "H2O less H2, in the gas", "rev-vdW-DF2": 0.81, "RPBE": 1.22, "BEEF-vdW": 1.0, "r²SCAN+rVV10": 0.86, "range": "0.41 eV, 42% of their mean size", "signs": "agree"}, "in_rev-vdW-DF2": {"depth_Å": -1.63, "height_over_the_clean_face's_outermost_atoms_Å": 1.35, "nearest_neighbours_Å": {"Ir": [2.06, 2.06, 2.06]}, "nearest_other_guest_Å": 2.73, "bader_charge_e": -0.68, "largest_move_of_a_film_atom_Å": 0.09, "strain_energy_of_the_film_without_its_guests_on_the_structures_mesh_eV": 0.44, "wavenumbers_cm-1": "392 404 510", "it_and_its_neighbours_Å": "O 0.00 0.00 1.35; Ir 0.05 -1.61 0.06; Ir -1.42 0.76 0.07; Ir 1.36 0.85 0.07; O 2.73 0.00 1.35; O 4.10 -2.36 1.35; O -1.36 -2.36 1.35; O -1.36 2.37 1.35; O 0.00 -4.73 1.35"}}, "shallow": {"energy_over_that_on_the_face_eV": {"rev-vdW-DF2": 2.12, "RPBE": 2.03, "BEEF-vdW": 1.96, "r²SCAN+rVV10": 2.06, "range": "0.16 eV, 8% of their mean size", "signs": "agree"}, "in_rev-vdW-DF2": {"depth_Å": 0.56, "height_over_the_clean_face's_outermost_atoms_Å": -0.35, "nearest_neighbours_Å": {"Ir": [1.98, 2.0, 2.03, 2.05], "O": [2.42]}, "nearest_other_guest_Å": 2.42, "bader_charge_e": -0.85, "largest_move_of_a_film_atom_Å": 1.06, "strain_energy_of_the_film_without_its_guests_on_the_structures_mesh_eV": 3.91, "wavenumbers_cm-1": "509 572 647", "it_and_its_neighbours_Å": "O 0.00 0.00 -0.35; Ir -1.49 -0.91 0.59; Ir 0.02 -0.11 -2.34; Ir 1.61 -1.07 0.25; Ir -0.37 1.53 0.98; O 1.47 0.69 1.45; O -0.78 3.11 1.90; O -4.06 0.66 1.38; O 0.13 -1.90 1.47; O -2.90 -1.94 1.54"}}, "deep": {"energy_over_that_on_the_face_eV": {"rev-vdW-DF2": 3.08, "RPBE": 3.06, "BEEF-vdW": 2.99, "r²SCAN+rVV10": 3.05, "range": "0.09 eV, 3% of their mean size", "signs": "agree"}, "in_rev-vdW-DF2": {"depth_Å": 3.57, "height_over_the_clean_face's_outermost_atoms_Å": -3.66, "nearest_neighbours_Å": {"Ir": [1.95, 1.95, 1.95, 1.96]}, "nearest_other_guest_Å": 5.28, "bader_charge_e": -0.85, "largest_move_of_a_film_atom_Å": 0.48, "strain_energy_of_the_film_without_its_guests_on_the_structures_mesh_eV": 2.79, "wavenumbers_cm-1": "623 635 661", "it_and_its_neighbours_Å": "O 0.00 0.00 -3.66; Ir 1.53 0.89 -4.47; Ir -0.01 -1.77 -4.48; Ir 0.04 -0.03 -1.70; Ir -1.55 0.89 -4.44; O -0.09 3.22 1.52; O 1.38 0.80 1.38; O -4.04 0.86 1.46; O 0.03 -1.70 1.50; O -2.77 -1.62 1.52"}}}, "barriers": {"rates": "By transition-state theory for one atom, at kT/h over the highest in free energy of the top and the two states, with no tunnelling or count of equivalent paths. Only that atom vibrates, harmonically and as in rev-vdW-DF2, with modes under 50 cm⁻¹ raised to that. At a top it has the two modes across its own motion.", "°C": [200, 300, 400], "from the face to the shallow state": {"route": "PET-MAD's route has 3 saddles, of which DFT tried the highest 2.", "inward": {"barrier_eV": {"rev-vdW-DF2": 2.42, "RPBE": 2.22, "BEEF-vdW": 2.16, "r²SCAN+rVV10": 2.55, "range": "0.39 eV, 17% of their mean size"}, "rev-vdW-DF2_zero_point_change_to_the_top_eV": -0.01, "rev-vdW-DF2_prefactor_at_300_°C_per_s": "6.0e+12", "log10_rate_constant_per_s": {"rev-vdW-DF2": [-12.9, -8.4, -5.3], "RPBE": [-10.8, -6.6, -3.7], "BEEF-vdW": [-10.2, -6.2, -3.3], "r²SCAN+rVV10": [-14.3, -9.6, -6.2], "range": [4.1, 3.4, 2.9]}}, "outward": {"barrier_eV": {"rev-vdW-DF2": 0.3, "RPBE": 0.19, "BEEF-vdW": 0.2, "r²SCAN+rVV10": 0.49, "range": "0.30 eV, 102% of their mean size"}, "rev-vdW-DF2_zero_point_change_to_the_top_eV": -0.04, "rev-vdW-DF2_prefactor_at_300_°C_per_s": "9.3e+12", "log10_rate_constant_per_s": {"rev-vdW-DF2": [10.1, 10.6, 11.0], "RPBE": [11.3, 11.6, 11.9], "BEEF-vdW": [11.1, 11.5, 11.7], "r²SCAN+rVV10": [8.1, 9.0, 9.6], "range": [3.2, 2.6, 2.3]}}, "top_in_rev-vdW-DF2": {"depth_Å": -0.17, "height_over_the_clean_face's_outermost_atoms_Å": 0.31, "nearest_neighbours_Å": {"Ir": [1.98, 2.0, 2.06], "O": [2.42]}, "nearest_other_guest_Å": 2.42, "bader_charge_e": -0.82, "largest_move_of_a_film_atom_Å": 1.55, "strain_energy_of_the_film_without_its_guests_on_the_structures_mesh_eV": 3.75, "wavenumbers_cm-1": "499 633", "it_and_its_neighbours_Å": "O 0.00 0.00 0.31; Ir -1.39 -1.40 0.15; Ir -0.13 1.67 1.40; Ir 1.46 -1.43 0.04; O 1.62 1.09 1.75; O -1.17 3.10 1.98; O -3.98 0.26 1.36; O 0.14 -2.31 1.38; O -2.76 -2.25 1.38"}, "minima_on_its_two_sides_in_rev-vdW-DF2": {"outer": {"is": "with one of the film's atoms moved by over 1.5 Å", "depth_Å": -0.9, "eV_against_the_top_on_the_structures_mesh": -0.22}, "inner": {"is": "shallow", "depth_Å": 0.56, "eV_against_the_top_on_the_structures_mesh": -0.25}}}, "from the shallow state to the deep state": {"route": "PET-MAD's route has 5 saddles, of which DFT tried the highest 4. DFT tried the tops of 3 routes.", "inward": {"barrier_eV": {"rev-vdW-DF2": 2.93, "RPBE": 2.96, "BEEF-vdW": 2.9, "r²SCAN+rVV10": 3.21, "range": "0.31 eV, 10% of their mean size"}, "rev-vdW-DF2_zero_point_change_to_the_top_eV": -0.03, "rev-vdW-DF2_prefactor_at_300_°C_per_s": "9.1e+12", "log10_rate_constant_per_s": {"rev-vdW-DF2": [-18.0, -12.5, -8.7], "RPBE": [-18.3, -12.8, -8.9], "BEEF-vdW": [-17.7, -12.3, -8.5], "r²SCAN+rVV10": [-20.9, -15.0, -10.8], "range": [3.2, 2.7, 2.3]}}, "outward": {"barrier_eV": {"rev-vdW-DF2": 1.97, "RPBE": 1.93, "BEEF-vdW": 1.87, "r²SCAN+rVV10": 2.22, "range": "0.35 eV, 18% of their mean size"}, "rev-vdW-DF2_zero_point_change_to_the_top_eV": -0.05, "rev-vdW-DF2_prefactor_at_300_°C_per_s": "1.1e+13", "log10_rate_constant_per_s": {"rev-vdW-DF2": [-7.5, -3.9, -1.3], "RPBE": [-7.1, -3.6, -1.1], "BEEF-vdW": [-6.5, -3.0, -0.6], "r²SCAN+rVV10": [-10.2, -6.1, -3.2], "range": [3.7, 3.1, 2.6]}}, "top_in_rev-vdW-DF2": {"depth_Å": 3.24, "height_over_the_clean_face's_outermost_atoms_Å": -3.18, "nearest_neighbours_Å": {"Ir": [1.89, 1.95, 2.02, 2.23]}, "nearest_other_guest_Å": 5.0, "bader_charge_e": -0.83, "largest_move_of_a_film_atom_Å": 0.63, "strain_energy_of_the_film_without_its_guests_on_the_structures_mesh_eV": 2.92, "wavenumbers_cm-1": "473 713", "it_and_its_neighbours_Å": "O 0.00 0.00 -3.18; Ir 1.04 0.33 -1.63; Ir -0.70 1.24 -4.52; Ir 0.74 -1.38 -4.46; Ir -1.96 0.23 -2.13; O 0.67 3.53 1.55; O 2.19 1.12 1.46; O -3.22 1.13 1.45; O 0.86 -1.44 1.53; O -1.94 -1.32 1.48"}, "minima_on_its_two_sides_in_rev-vdW-DF2": {"outer": {"is": "deep", "depth_Å": 2.82, "eV_against_the_top_on_the_structures_mesh": -0.11}, "inner": {"is": "deep", "depth_Å": 3.57, "eV_against_the_top_on_the_structures_mesh": -1.9}}}}, "run_times": ["rev-vdW-DF2 single points on a crystal at several volumes in VASP (1 atoms): 359 s on 16 vCPUs (AMD EPYC).", "RPBE single points on a crystal at several volumes in VASP (1 atoms): 35 s on 16 vCPUs (AMD EPYC).", "BEEF-vdW single points on a crystal at several volumes in VASP (1 atoms): 226 s on 16 vCPUs (Intel Xeon).", "r²SCAN+rVV10 single points on a crystal at several volumes in VASP (1 atoms): 80 s on 16 vCPUs (AMD EPYC).", "a search with the learned potential PET-MAD, 9 runs (54 to 60 atoms): 22 to 5,103 s each on 16 vCPUs (AMD EPYC, Intel Xeon).", "rev-vdW-DF2 relaxation of a slab in VASP, with the learned potential PET-MAD choosing the steps, 13 runs (54 to 60 atoms): 722 to 2,579 s each on 16 vCPUs (AMD EPYC, Intel Xeon).", "rev-vdW-DF2 single point on a slab in VASP, with Bader's charges by critic2, 9 runs (54 to 60 atoms): 440 to 1,214 s each on 16 vCPUs (AMD EPYC).", "RPBE, BEEF-vdW and r²SCAN+rVV10 single points on a slab in VASP, 6 runs (54 to 60 atoms): 1,882 to 2,926 s each on 16 vCPUs (AMD EPYC, Intel Xeon).", "rev-vdW-DF2 test for spin in VASP (54 atoms): 1,408 s on 16 vCPUs (AMD EPYC).", "rev-vdW-DF2 test for spin, force constants of a guest, and single point without it in VASP, 6 runs (60 atoms): 2,199 to 5,727 s each on 16 vCPUs (AMD EPYC, Intel Xeon).", "rev-vdW-DF2 search for a saddle in VASP, with the learned potential PET-MAD choosing the steps, 8 runs (60 atoms): 1,685 to 2,937 s each on 16 vCPUs (AMD EPYC, Intel Xeon).", "rev-vdW-DF2 relaxations from a saddle's two sides in VASP, with the learned potential PET-MAD choosing the steps, 2 runs (60 atoms): 2,911 to 4,410 s each on 16 vCPUs (AMD EPYC, Intel Xeon).", "rev-vdW-DF2 band between two minima in VASP, with the learned potential PET-MAD choosing the steps (60 atoms): 1,529 s on 32 vCPUs (Intel Xeon).", "rev-vdW-DF2 relaxation of a molecule, and its single points in four functionals, in VASP, 2 runs (2 to 3 atoms): 132 to 209 s each on 16 vCPUs (AMD EPYC)."]}